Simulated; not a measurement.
{"formula": "CeS2", "space_group": "P2_1/c", "property": "magnetic ground state among collinear orders", "method": {"name": "r²SCAN", "program": "dft", "known_error": "On compounds of Ce, Yb and the actinides in our tests, it told rightly whether a magnet has a net moment or is an antiferromagnet in 29 of 41, and gave moments to 30 of 43 that have no magnetic order. Its competing phases and elements may have used any of our builds. Put on one zero, their energies agreed within 0.13 meV per atom in nine of ten, but about one magnetic run in fifty ended in another state."}, "notes": ["The moments are spins alone, and a site's is that within a sphere whose radius is about 0.4 of its atom's shortest bond.", "The polarisation is averaged over about 0.1 eV.", "r²SCAN leaves the 4f electron of trivalent Ce at the Fermi level, which can make an insulator a metal. A partly filled 4f shell has several states in r²SCAN, and a calculation can end in one that is up to 0.1 eV per atom above the lowest.", "r²SCAN can give a metal moments that are too large, or that the real one lacks, and can choose the wrong order.", "The moment on Ce is the spin alone, without the orbital moment, which opposes the spin and is usually larger."], "caution": "Some of these results are doubtful; see the notes after them.", "structure": {"cell": {"a": 8.152, "b": 4.083, "c": 8.122, "beta": 90.15}, "sites": [["Ce", "4e", 0.2229, 0.2121, 0.3718], ["S", "4e", 0.1345, 0.7395, 0.1258], ["S", "4e", 0.4971, 0.6525, 0.3937]], "relaxed_in": "r²SCAN", "starting_structure": "a calculated one from the Materials Project"}, "values": {"magnetic_order": "ferromagnetic", "kind_of_order_is_decided_in_this_method": false, "net_moment_μB_per_formula_unit": 1.0, "magnetisation_T": 0.17, "site_moments_μB": {"Ce": 0.97}, "spin_polarisation_at_fermi_level_percent": 97, "whole_band_gap_of_the_insulating_spin_eV": 0.96, "list_of_orders": [{"order": "parallel spins", "energy_meV_per_magnetic_atom": 0}, {"order": "spins opposed in none of the Ce–Ce pairs at 4.08 Å, all at 4.54 Å, none at 5.26 Å, none at 5.50 Å, none at 5.54 Å and none at 5.98 Å", "energy_meV_per_magnetic_atom": 0.5}, {"order": "spins opposed in none of the Ce–Ce pairs at 4.08 Å, none at 4.54 Å, all at 5.26 Å, all at 5.50 Å, none at 5.54 Å and none at 5.98 Å", "energy_meV_per_magnetic_atom": 0.5}, {"order": "spins opposed in 1/4 of the Ce–Ce pairs at 4.08 Å, half at 4.54 Å, half at 5.26 Å, half at 5.50 Å, half at 5.54 Å and half at 5.98 Å", "energy_meV_per_magnetic_atom": 0.6}, {"order": "spins opposed in half of the Ce–Ce pairs at 4.08 Å, half at 4.54 Å, half at 5.26 Å, half at 5.50 Å, all at 5.54 Å and all at 5.98 Å", "energy_meV_per_magnetic_atom": 1.4}]}, "ground_state": {"method": "r²SCAN", "program": "dft", "energy_above_hull_meV_per_atom": 8}, "notes_on_the_results": {"notes": ["By their coarse meshes of k-points, the list's energies can be several meV off.", "The magnetic order is undecided, since the lowest states are too close to rank with confidence. One of them has opposed spins and no net moment, and the values are for another. The pairs that S bridges at over 140° are Ce–S–Ce at 5.54 Å (151°) and 5.98 Å (153°).", "This is the lowest state found from 16 collinear starts. The list's distances and energies, per Ce, are from rougher runs with fewer k-points, on the structure relaxed from parallel spins. With the full k-points, and relaxed only where that promised a gain, the best other state lies 0.4 meV per Ce higher. The list leaves out further states, from +1.8 up.", "It is a half-metal, with its gap in the minority spin.", "The ground state's bands, in r²SCAN, touch or overlap only slightly, and that functional can close a real gap."]}}